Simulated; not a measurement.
{"formula": "LaCrO3", "space_group": "Pnma", "property": "lattice thermal conductivity", "of": {"temperature_K": 300}, "method": {"name": "the phonons' Boltzmann equation with three-phonon, four-phonon and isotope scattering but none by spins, and wave-like tunnelling between branches, on forces from r²SCAN+U", "program": "The DFT code, phono3py 4.13 and FourPhonon 1.3, with our own scripts for the force constants", "known_error": "In our test of r²SCAN near 300 K on 44 crystals that are bonded in three dimensions, it lay typically 13% above single crystals' measured values and 50% above polycrystals', and one in ten was off by a factor of 2. None of those was a metal or a magnet, or held hydrogen."}, "notes": ["The conductivity is a mean over directions, for the perfect lattice as it is at 0 K, whether or not that survives to this temperature.", "The force constants were fitted to the forces in 70 randomly displaced supercells, with Born charges found by perturbation theory with PBEsol+U, on the crystal as relaxed in that, with a U of 2.8 eV on Cr.", "The forces are those of the antiferromagnetic state that was calculated, at 0 K. Heat that the spins carry is left out, and so is their scattering of phonons. That scattering would lower the lattice's part, above all where the spins are disordered. In our test at 300 K, MnF₂, MnO and MnTe, and NiO and Fe₂O₃ with a U, came out at 0.7 to 1.4 times their measured conductivities, but Cr₂O₃ at 3.4 times.", "The strongest bonds set the cubic forces' share, which says little of a loosely held atom.", "The carriers' medians are weighted by the heat that each mode carries, and that of the free path needn't be the product of the other two. These medians follow whichever modes still carry the heat, so more scattering can raise them.", "Branches are counted from the lowest at each wavevector.", "The phonons' mesh has 315 wavevectors, and a listed mode's share of the heat is that of all its equivalent wavevectors together. The modes nearest Γ also stand for the longer waves that the mesh misses, so their shares, and those of the lowest frequencies, depend on the mesh.", "Tunnelling between branches is in the conductivity, and is left out of the shares of the heat and of the medians.", "The grains' walls are taken to scatter every phonon. The values by axis within one grain have the bulk crystal's tunnelling.", "An element's sites are numbered in the order in which the structure lists them.", "The heat capacity and the diffusivity too are the vibrations' alone.", "Wavevectors q are in the reciprocal axes of the conventional cell.", "The remaining notes are on the crystal's structure and ground state.", "In our tests on oxides, the gap in r²SCAN with a U missed measured ones by 0.5 eV on average, and was about as often too wide as too narrow.", "r²SCAN+U can choose the wrong magnetic order, or give one to a crystal that really has none."], "structure": {"cell": {"a": 5.498, "b": 7.776, "c": 5.518}, "sites": [["La", "4c", 0.0242, 0.25, 0.4949], ["Cr", "4a", 0, 0, 0], ["O", "4c", 0.4902, 0.25, 0.5687], ["O", "8d", 0.222, 0.5366, 0.7223]], "relaxed_in": "r²SCAN+U (U = 1 eV on Cr)", "starting_structure": "a measured one from the Crystallography Open Database"}, "values": {"conductivity_W_per_m_K": 6.1, "conductivity_by_axis_W_per_m_K": {"a": 6.6, "b": 5.0, "c": 6.8}, "isotopically_pure_conductivity_W_per_m_K": 6.2, "conductivity_in_100_nm_grains_W_per_m_K": 3.9, "conductivity_by_axis_within_one_100_nm_grain_W_per_m_K": {"a": 4.2, "b": 3.4, "c": 4.0}, "frequency_below_which_heat_is_carried_in_100_nm_grains_cm-1": {"50%": 81, "90%": 319}, "percent_of_heat_by_the_lowest_three_branches_in_100_nm_grains": 55, "lattice_thermal_diffusivity_mm2_per_s": 2.2, "isochoric_heat_capacity_MJ_per_m3_K": 2.76, "heat_carriers": {"median_free_path_nm": 56, "median_speed_km_per_s": 3.3, "median_lifetime_ps": 16, "percent_of_heat_capacity_that_carries_half_the_heat": 0.46}, "frequency_below_which_heat_is_carried_cm-1": {"50%": 60, "90%": 272}, "percent_of_heat_by_frequency_cm-1": {"0 to 50": 37, "50 to 100": 37, "100 to 150": 5, "150 to 200": 3, "200 to 250": 5, "250 to 300": 5, "300 to 350": 3, "over 350": 5}, "percent_of_heat_by_branch": {"1": 28, "2": 28, "3": 16, "4": 3, "5": 1, "6": 2, "7 to 60": 23}, "modes_that_carry_the_most_heat": [{"branch": 3, "at": "q = (0, 0, 1/7)", "equivalent_wavevectors": 2, "frequency_cm-1": 58, "speed_km_per_s": 6.2, "lifetime_ps": 32, "percent_of_heat": 5.0}, {"branch": 1, "at": "q = (1/9, 0, 0)", "equivalent_wavevectors": 2, "frequency_cm-1": 25, "speed_km_per_s": 3.6, "lifetime_ps": 100, "percent_of_heat": 3.9}, {"branch": 3, "at": "q = (1/9, 0, 0)", "equivalent_wavevectors": 2, "frequency_cm-1": 43, "speed_km_per_s": 5.8, "lifetime_ps": 35, "percent_of_heat": 3.3}, {"branch": 2, "at": "q = (0, 0, 1/7)", "equivalent_wavevectors": 2, "frequency_cm-1": 34, "speed_km_per_s": 3.7, "lifetime_ps": 58, "percent_of_heat": 3.2}, {"branch": 1, "at": "q = (0, 0, 1/7)", "equivalent_wavevectors": 2, "frequency_cm-1": 32, "speed_km_per_s": 3.6, "lifetime_ps": 62, "percent_of_heat": 3.2}, {"branch": 1, "at": "q = (0, 1/5, 0)", "equivalent_wavevectors": 2, "frequency_cm-1": 31, "speed_km_per_s": 3.5, "lifetime_ps": 63, "percent_of_heat": 3.1}, {"branch": 3, "at": "q = (1/9, 0, 1/7)", "equivalent_wavevectors": 4, "frequency_cm-1": 73, "speed_km_per_s": 5.5, "lifetime_ps": 16, "percent_of_heat": 3.0}, {"branch": 2, "at": "q = (1/9, 0, 0)", "equivalent_wavevectors": 2, "frequency_cm-1": 27, "speed_km_per_s": 3.9, "lifetime_ps": 65, "percent_of_heat": 2.8}], "heat_capacity_weighted_anharmonic_linewidth_percent_of_frequency": 1.9, "cubic_forces_at_classical_thermal_displacements_percent_of_harmonic": 13, "four_phonon_percent_of_heat_carrying_phonons_scattering": 6, "tunnelling_percent_of_conductivity": 7}, "measured": ["Measured: thermal conductivity 0.04 W/(cm K) (perovskite)."], "ground_state": {"method": "r²SCAN+U", "program": "dft", "energy_above_hull_meV_per_atom": 0, "magnetic_order": "antiferromagnetic"}, "notes_on_the_results": {"notes": ["The conductivity would be 6% higher without four-phonon scattering, and 1% lower in the relaxation-time approximation.", "Our own correction for the longest sound waves, which phono3py's mesh samples poorly, gives 17% of the conductivity.", "Tunnelling isn't calculated again for the mean values without four-phonon scattering, with one isotope of each element and in grains, but is held at 0.42 W/(m K).", "By the fitted force constants, the lowest optical mode at Γ is 76 cm⁻¹, moving the atoms mostly along a, with 82% of its kinetic energy on La and 18% on O (18% on O2); and the lowest mode of the waves that double the cell, at q = (0, 1/2, 0), is 62 cm⁻¹, moving the atoms mostly along a, with 77% of its kinetic energy on La and 16% on O (16% on O2).", "A separate calculation of its harmonic spectrum, by frozen waves, found no imaginary mode at its own wavevectors."]}, "run_times": {"this_property": ["Drawing of randomly displaced supercells: 2 s on 4 vCPUs (Intel Xeon).", "r²SCAN+U single point, 74 runs (spin-polarised): from 19 s (60 atoms, 6 k-points) to 79 s (100 atoms, 2×2×2 k-mesh) on 16 vCPUs (AMD EPYC), summing to 48 min.", "PBEsol+U single point (20 atoms, 36 k-points, spin-polarised): 11 s on 4 vCPUs (AMD EPYC).", "PBEsol+U single point (20 atoms, 200 k-points, spin-polarised): 16 s on 16 vCPUs (AMD EPYC).", "PBEsol+U relaxation (20 atoms, 36 k-points, spin-polarised, 6 steps): 17 s on 16 vCPUs (Intel Xeon).", "PBEsol+U single point with band energies, 3 runs (20 atoms, 200 k-points, spin-polarised): from 14 s (bands at 26 k-points) to 25 s (bands at 92 k-points) on 16 vCPUs (AMD EPYC), summing to 54 s.", "PBEsol+U DFPT permittivity and Born charges with their ground state (20 atoms, 72 k-points, 288-point k-mesh for the field's response in a reduced basis, spin-polarised): 6.8 min on 16 vCPUs (AMD EPYC).", "phono3py and FourPhonon, phonon Boltzmann transport with three-phonon scattering and randomly sampled four-phonon processes, after a fit of force constants to given forces (20 atoms, 315 three-phonon q-points): 4.1 min on 16 vCPUs (Intel Xeon).", "Together these used 16 vCPU-hours."]}}